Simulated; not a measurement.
{"series": "Au on Ti's site in different crystals", "what_changes": "the host, in order of its band gap", "about": "These values are gathered from the members' own records, and the series may have further members that aren't given here. A pair of members is compared in the methods that have both. The methods disagree on it if two put it in opposite orders, each by more than any stated margin, and it's otherwise too close to tell if one is within that margin. Signs are counted likewise. A percentage is null where the mean size is within the margin. Agreement between methods doesn't show that they're right.", "quantities": [{"quantity": "the donor level, at which it stops being positive, in eV below the conduction-band bottom", "methods_and_checks": ["Each member is one guest atom in a supercell at one k-point, corrected for the cell's size, and usually by a larger cell in r²SCAN, which in narrow gaps has four. With VASP its structures were searched for in PBEsol and relaxed in r²SCAN, with rVV10 where that is named. The hybrids HSE06 and DD-RSH-CAM, in our DFT code, start mainly from those and from each other's, and r²SCAN's levels are set against HSE06's band edges, so the three aren't independent. Spin–orbit coupling is left out. Where an element has several sites, members may be on different ones. A value that isn't settled is left out, and the members' own records have further doubts. On 104 measured levels r²SCAN was 14% of the gap off on average, which passed our mark. It missed on 3d metals on a site and in Ge. On 105 measured levels HSE06 was 13% of the gap off on average, which passed our mark. It missed on 3d metals on a site, on interstitials and in Ge. On 98 measured levels DD-RSH-CAM was 16% of the gap off on average, which passed our mark. It missed on 3d metals on a site, on interstitials, in Ge, on single acceptors, on interstitial hydrogen and on 3d metals. The tests of the method as it's run here weren't blind: the calculation, and our rules for which values count, were refined after results on those cases had been seen, though nothing was fitted to them. In earlier blind tests against measurement, all three passed our mark on hydrogen and missed it on single donors, and r²SCAN passed it on 3d metals and missed it on single acceptors. A level in the gap is never negative, so the tally of signs says nothing here."], "members": [{"member": "PbTiO3 (P4mm)", "r²SCAN": 2.72, "HSE06": 2.88, "DD-RSH-CAM": 3.76}, {"member": "TiO2 (P4_2/mnm)", "note": "It is (+1/−1) in each method.", "r²SCAN": 1.72, "HSE06": 1.81, "DD-RSH-CAM": 2.29}, {"member": "BaTiO3 (P4mm)", "note": "It is (+1/−1) in each method. The host is probably unstable at 0 K.", "r²SCAN": 1.93, "HSE06": 2.19, "DD-RSH-CAM": 2.85}, {"member": "SrTiO3 (Pm-3m)", "note": "It is (+1/−1) in HSE06 and DD-RSH-CAM. The host is probably unstable at 0 K.", "r²SCAN": 1.34, "HSE06": 1.52, "DD-RSH-CAM": 2.12}, {"member": "TiO2 (I4_1/amd)", "note": "It is (+1/−1) in HSE06.", "r²SCAN": 1.58, "HSE06": 1.69, "DD-RSH-CAM": 2.36}, {"member": "BaTiO3 (R3m)", "note": "It is (+1/−1) in HSE06 and DD-RSH-CAM.", "r²SCAN": 2.19, "HSE06": 2.53, "DD-RSH-CAM": 3.23}, {"member": "Pb2ZrTiO6 (R3m)", "note": "It is (+1/−1) in HSE06 and DD-RSH-CAM.", "r²SCAN": 2.41, "HSE06": 2.62, "DD-RSH-CAM": 3.07}], "agreement": {"margin": 0.05, "all methods": {"on_each_member's_sign": {"agree": 7, "disagree": 0}, "on_each_pair's_order": {"agree": 19, "disagree": 2}}, "HSE06 against r²SCAN": {"on_each_member's_sign": {"agree": 7, "disagree": 0}, "on_each_pair's_order": {"agree": 21, "disagree": 0}, "mean_difference": 0.193, "mean_absolute_difference_as_percent_of_the_mean_size": 9.7, "mean_absolute_difference_in_changes_between_members_as_percent_of_their_mean_size": 17.5}, "DD-RSH-CAM against r²SCAN": {"on_each_member's_sign": {"agree": 7, "disagree": 0}, "on_each_pair's_order": {"agree": 19, "disagree": 2}, "mean_difference": 0.827, "mean_absolute_difference_as_percent_of_the_mean_size": 41.7, "mean_absolute_difference_in_changes_between_members_as_percent_of_their_mean_size": 36.8}}}, {"quantity": "the acceptor level, at which it turns negative, in eV above the valence-band top", "methods_and_checks": ["Each member is one guest atom in a supercell at one k-point, corrected for the cell's size, and usually by a larger cell in r²SCAN, which in narrow gaps has four. With VASP its structures were searched for in PBEsol and relaxed in r²SCAN, with rVV10 where that is named. The hybrids HSE06 and DD-RSH-CAM, in our DFT code, start mainly from those and from each other's, and r²SCAN's levels are set against HSE06's band edges, so the three aren't independent. Spin–orbit coupling is left out. Where an element has several sites, members may be on different ones. A value that isn't settled is left out, and the members' own records have further doubts. On 104 measured levels r²SCAN was 14% of the gap off on average, which passed our mark. It missed on 3d metals on a site and in Ge. On 105 measured levels HSE06 was 13% of the gap off on average, which passed our mark. It missed on 3d metals on a site, on interstitials and in Ge. On 98 measured levels DD-RSH-CAM was 16% of the gap off on average, which passed our mark. It missed on 3d metals on a site, on interstitials, in Ge, on single acceptors, on interstitial hydrogen and on 3d metals. The tests of the method as it's run here weren't blind: the calculation, and our rules for which values count, were refined after results on those cases had been seen, though nothing was fitted to them. In earlier blind tests against measurement, all three passed our mark on hydrogen and missed it on single donors, and r²SCAN passed it on 3d metals and missed it on single acceptors. A level in the gap is never negative, so the tally of signs says nothing here."], "members": [{"member": "PbTiO3 (P4mm)", "r²SCAN": 0.43, "HSE06": 0.29, "DD-RSH-CAM": 0.53}, {"member": "TiO2 (P4_2/mnm)", "note": "It is (+1/−1) in each method.", "r²SCAN": 1.66, "HSE06": 1.61, "DD-RSH-CAM": 1.83}, {"member": "BaTiO3 (P4mm)", "note": "It is (+1/−1) in each method. The host is probably unstable at 0 K.", "r²SCAN": 1.38, "HSE06": 1.16, "DD-RSH-CAM": 1.47}, {"member": "SrTiO3 (Pm-3m)", "note": "It is (+1/−1) in HSE06 and DD-RSH-CAM. The host is probably unstable at 0 K.", "r²SCAN": 2.05, "HSE06": 1.81, "DD-RSH-CAM": 2.14}, {"member": "TiO2 (I4_1/amd)", "note": "It is (+1/−1) in HSE06.", "r²SCAN": 2.06, "HSE06": 1.99, "DD-RSH-CAM": 2.41}, {"member": "BaTiO3 (R3m)", "note": "It is (+1/−1) in HSE06 and DD-RSH-CAM.", "r²SCAN": 1.88, "HSE06": 1.62, "DD-RSH-CAM": 1.96}, {"member": "Pb2ZrTiO6 (R3m)", "note": "It is (+1/−1) in HSE06 and DD-RSH-CAM.", "r²SCAN": 1.47, "HSE06": 1.3, "DD-RSH-CAM": 1.35}], "agreement": {"margin": 0.05, "all methods": {"on_each_member's_sign": {"agree": 7, "disagree": 0}, "on_each_pair's_order": {"agree": 18, "disagree": 1, "too_close_to_tell": 2}}, "HSE06 against r²SCAN": {"on_each_member's_sign": {"agree": 7, "disagree": 0}, "on_each_pair's_order": {"agree": 19, "disagree": 0, "too_close_to_tell": 2}, "mean_difference": -0.164, "mean_absolute_difference_as_percent_of_the_mean_size": 10.5, "mean_absolute_difference_in_changes_between_members_as_percent_of_their_mean_size": 15.8}, "DD-RSH-CAM against r²SCAN": {"on_each_member's_sign": {"agree": 7, "disagree": 0}, "on_each_pair's_order": {"agree": 19, "disagree": 1, "too_close_to_tell": 1}, "mean_difference": 0.109, "mean_absolute_difference_as_percent_of_the_mean_size": 9.1, "mean_absolute_difference_in_changes_between_members_as_percent_of_their_mean_size": 24.1}}}, {"quantity": "formation energy from the elements at 0 K, with the Fermi level in mid-gap, in eV", "methods_and_checks": ["The guest comes from its element at 0 K, and any atom that it replaces returns to its own, so no compound limits their chemical potentials. The Fermi level is in the middle of HSE06's gap, and each method has its own lowest charge there. The elements have r²SCAN's structures and magnetic orders in each method, but for weak moments and moves worth under 0.05 eV, and any change that r²SCAN found in a larger supercell is added in each. Unless it's noted otherwise, the r²SCAN and rev-vdW-DF2 values are VASP's, shifted by our DFT code's difference from it on single points in r²SCAN. The HSE06 value comes from the same code and supercells as its levels, with no dispersion forces. The rev-vdW-DF2 value comes from single points in VASP on r²SCAN's structures and spins, at each charge within 0.5 eV of the lowest in r²SCAN. HSE06's and rev-vdW-DF2's formation energies haven't been checked against measurements."], "members": [{"member": "PbTiO3 (P4mm)", "note": "HSE06's value rests on elemental Ti, and a hybrid is poorly suited to a metal with partly filled d bands.", "r²SCAN": 9.63, "HSE06": 9.83, "rev-vdW-DF2": 9.11}, {"member": "TiO2 (P4_2/mnm)", "note": "HSE06's value rests on elemental Ti, and a hybrid is poorly suited to a metal with partly filled d bands.", "r²SCAN": 10.98, "HSE06": 11.25, "rev-vdW-DF2": 10.42}, {"member": "BaTiO3 (P4mm)", "note": "HSE06's value rests on elemental Ti, and a hybrid is poorly suited to a metal with partly filled d bands. The host is probably unstable at 0 K.", "r²SCAN": 10.71, "HSE06": 10.8, "rev-vdW-DF2": 10.32}, {"member": "SrTiO3 (Pm-3m)", "note": "HSE06's value rests on elemental Ti, and a hybrid is poorly suited to a metal with partly filled d bands. The host is probably unstable at 0 K.", "r²SCAN": 11.21, "HSE06": 11.72, "rev-vdW-DF2": 10.76}, {"member": "TiO2 (I4_1/amd)", "note": "HSE06's value rests on elemental Ti, and a hybrid is poorly suited to a metal with partly filled d bands.", "r²SCAN": 11.68, "HSE06": 12.11, "rev-vdW-DF2": 11.17}, {"member": "BaTiO3 (R3m)", "note": "HSE06's value rests on elemental Ti, and a hybrid is poorly suited to a metal with partly filled d bands.", "r²SCAN": 11.11, "HSE06": 11.15, "rev-vdW-DF2": 10.76}, {"member": "Pb2ZrTiO6 (R3m)", "note": "HSE06's value rests on elemental Ti, and a hybrid is poorly suited to a metal with partly filled d bands.", "r²SCAN": 10.04, "HSE06": 10.04, "rev-vdW-DF2": 9.39}], "agreement": {"margin": 0.1, "all methods": {"on_each_member's_sign": {"agree": 7, "disagree": 0}, "on_each_pair's_order": {"agree": 18, "disagree": 0, "too_close_to_tell": 3}}, "HSE06 against r²SCAN": {"on_each_member's_sign": {"agree": 7, "disagree": 0}, "on_each_pair's_order": {"agree": 19, "disagree": 0, "too_close_to_tell": 2}, "mean_difference": 0.22, "mean_absolute_difference_as_percent_of_the_mean_size": 2.0, "mean_absolute_difference_in_changes_between_members_as_percent_of_their_mean_size": 28.0}, "rev-vdW-DF2 against r²SCAN": {"on_each_member's_sign": {"agree": 7, "disagree": 0}, "on_each_pair's_order": {"agree": 19, "disagree": 0, "too_close_to_tell": 2}, "mean_difference": -0.49, "mean_absolute_difference_as_percent_of_the_mean_size": 4.6, "mean_absolute_difference_in_changes_between_members_as_percent_of_their_mean_size": 14.7}}}]}